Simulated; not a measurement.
{"formula": "CaPtF6", "space_group": "P-31c", "property": "lattice thermal conductivity", "of": {"temperature_K": 600}, "method": {"name": "the phonons' Boltzmann equation with three-phonon, four-phonon and isotope scattering, and wave-like tunnelling between branches, on forces from r²SCAN", "program": "The DFT code, phono3py 4.13 and FourPhonon 1.3, with our own scripts for the force constants", "known_error": "In our tests near 300 K, some in PBEsol, crystals that were too anharmonic for this method or had imaginary modes came out at 0.3 to 4 times the measured value."}, "notes": ["The crystal is taken as perfectly ordered, and any mixing of its elements on one kind of site, as in a solid solution, would usually lower the conductivity, and greatly if their masses differ widely.", "Wavevectors q are in the reciprocal axes of the conventional cell.", "The values leave out spin–orbit coupling.", "The remaining notes are on the crystal's structure and ground state.", "In our tests on compounds of Rh, Ir, Pd, Pt or Au with oxygen or a halogen, the gap in r²SCAN was typically 30 to 50% narrower than HSE06's, which may itself be too wide.", "With spin–orbit coupling a gap in r²SCAN is usually too narrow, so it needn't be nearer the real one than the gap without."], "caution": "Some of these results are doubtful; see the notes after them.", "values": {"conductivity_W_per_m_K": null}, "structure": {"cell": {"a": 5.175, "c": 9.996}, "sites": [["Ca", "2c", "1/3", "2/3", 0.25], ["Pt", "2b", 0, 0, 0], ["F", "12i", -0.0024, 0.3013, 0.1148]], "relaxed_in": "r²SCAN", "starting_structure": "a calculated one from the Alexandria database"}, "ground_state": {"method": "r²SCAN", "program": "dft", "energy_above_hull_meV_per_atom": 0, "magnetic_order": "none"}, "notes_on_the_results": {"notes": ["The conductivity isn't settled, since at 600 K the calculated widths of its phonons are on average 11.7% of their frequencies, and we trust this perturbation theory only up to 8%. Without four-phonon scattering, whose calculated rates are unsure once they are so high, the mean width would be 6.1%. The fitted force constants give no imaginary phonon.", "The solution itself came to 1.24 W/(m K), as a mean over directions. That and the figures below may be far off, and count as no values. In our tests, crystals that were too anharmonic mostly came out at 0.4 to 0.9 times their measured conductivities, but CuI at 4 times. The force constants were fitted to the forces in 84 randomly displaced supercells, with Born charges found by perturbation theory with r²SCAN.", "By direction, the solution came to 1.00 W/(m K) in the plane of a and b, and 1.73 along c.", "The heat capacity is 2.71 MJ/(m³ K). In displacements as large as classical thermal motion's, the cubic forces are 24% of the harmonic ones. The strongest bonds set that figure, which says little of a loosely held atom. Over all the modes, most of which carry little heat, the phonons' widths are on average 11.7% of their frequencies, and would be 6.1% without four-phonon scattering. Four-phonon collisions make 37% of the scattering of those that carry the heat.", "Half of the heat is carried by phonons below 45 cm⁻¹, and nine tenths below 244, in a spectrum that reaches 645 and whose widest gap runs from 344 to 557. Half is carried by free paths of over 2.8 nm, in modes that hold 2.3% of the heat capacity. Half is carried by phonons that are faster than 1.9 km/s, and half by those that live longer than 1.6 ps. These medians follow whichever modes still carry the heat, so more scattering can raise them.", "By frequency, in steps of 50 cm⁻¹ from zero, the shares of the heat are 54, 20, 5, 6, 6 and 6%, with 2% above 300. By branch, counted from the lowest at each wavevector, the first 6 carry 18, 20, 19, 7, 6 and 3%, and the other 42 together 28%.", "These are the 8 modes with the largest shares of the heat on this mesh of 405 wavevectors, each with its number of equivalent wavevectors, its frequency, speed and lifetime, and their joint share: branch 2 at q = (1/9, 0, 1/5), ×12, 19 cm⁻¹, 2.6 km/s, 6.8 ps, 5.7%; branch 3 at q = (1/9, 0, 1/5), ×12, 36 cm⁻¹, 3.5 km/s, 2.9 ps, 4.4%; branch 3 at q = (0, 0, 1/5), ×2, 22 cm⁻¹, 3.3 km/s, 12 ps, 2.9%; branch 2 at q = (1/9, 0, 0), ×6, 20 cm⁻¹, 2.4 km/s, 6.4 ps, 2.8%; branch 3 at q = (1/9, 0, 0), ×6, 21 cm⁻¹, 2.4 km/s, 5.8 ps, 2.6%; branch 1 at q = (1/9, 0, 1/5), ×12, 13 cm⁻¹, 1.4 km/s, 9.3 ps, 2.1%; branch 1 at q = (1/9, 0, 2/5), ×12, 23 cm⁻¹, 2.2 km/s, 4.5 ps, 2.1%; branch 1 at q = (1/9, 0, 0), ×6, 10 cm⁻¹, 1.1 km/s, 17 ps, 1.7%. The modes nearest Γ also stand for the longer waves that the mesh misses, so their shares, and those of the lowest frequencies, depend on the mesh. The four-phonon rates are sampled at random, so the lifetime and share of a mode that is scattered mostly that way can be far off.", "It would be 42% higher without four-phonon scattering, the same with one isotope of each element, and the same by relaxation times. Tunnelling between modes gives 48% of it, or 0.59 W/(m K), which is left out of the shares of the heat above. Our own correction for the longest sound waves, which phono3py's mesh samples poorly, gives 5% of the conductivity. In grains of 100 nm, whose walls scatter every phonon, it is 1.20 W/(m K), or 97% as much. That includes 0.59 W/(m K) of tunnelling, which was calculated again with the walls' scattering added to the modes' widths. Of the heat in those grains, tunnelling aside, half is carried below 48 cm⁻¹ and nine tenths below 247, and the lowest three branches carry 53%. With tunnelling, the conductivity within such a grain is 0.97 W/(m K) along a, 0.97 along b and 1.66 along c. Tunnelling isn't calculated again for the mean values without four-phonon scattering and with one isotope of each element, but is held at 0.59 W/(m K).", "By the fitted force constants, the lowest optical mode at Γ is 72 cm⁻¹, moving the atoms mostly perpendicular to c, with 65% of its kinetic energy on Pt and 35% on F; and the lowest mode of the waves that double the cell, at M, is 33 cm⁻¹, moving the atoms mostly perpendicular to c, with 57% of its kinetic energy on Pt, 31% on F and 11% on Ca. Under 40 cm⁻¹ the fit can be off by tens of cm⁻¹, and can hide a weak instability. A mode can be low because its atoms are heavy, so these shares needn't show which atom is held most loosely.", "At 600 K its phonons are strongly damped. Heat then also shifts their frequencies, which is left out, and can change the value by a third or more.", "A separate calculation of its harmonic spectrum, by frozen waves, found no imaginary mode at its own wavevectors."]}, "run_times": {"this_property": ["Drawing of randomly displaced supercells: 2 s on 4 vCPUs (AMD EPYC).", "r²SCAN single point, 72 runs: from 7 s (80 atoms, 4 k-points) to 19 s (64 atoms, 6 k-points) on 16 vCPUs, summing to 13 min.", "r²SCAN single point, 16 runs (48 atoms): from 13 s (6 k-points) to 26 s (2×2×2 k-mesh) on 4 vCPUs (AMD EPYC), summing to 5.4 min.", "r²SCAN DFPT permittivity and Born charges with their ground state (16 atoms, 48 k-points, further k-points of its own for the field's response): 17 s on 16 vCPUs (AMD EPYC).", "phono3py and FourPhonon, phonon Boltzmann transport with three-phonon scattering and randomly sampled four-phonon processes, after a fit of force constants to given forces (16 atoms, 405 three-phonon q-points): 2.8 min on 16 vCPUs (AMD EPYC).", "Together these used 4.8 vCPU-hours."]}}